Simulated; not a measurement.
{"series": "Core levels after adsorption of the compounds MCp2 on bare Co(0001)", "what_changes": "the central atom M", "about": "These values are gathered from the members' own records, and the series may have further members that aren't given here. A pair of members is compared in the methods that have both. The methods disagree on it if two put it in opposite orders, each by more than any stated margin, and it's otherwise too close to tell if one is within that margin. Signs are counted likewise. A percentage is null where the mean size is within the margin. Agreement between methods doesn't show that they're right.", "quantities": [{"quantity": "shift of the named atom's line from the free molecule's, in eV", "methods_and_checks": ["Plane-wave PAW DFT in VASP 6.6.1, as the difference of total energies with and without a core hole, corrected on a surface for the hole's periodic images. Each functional takes the same structure, which r²SCAN+rVV10 in our DFT code relaxed, mostly from a learned potential's proposal. Each element's binding energies are tied to one measured line, so the functionals' agreement on their size shows little, and it's their changes between members that test them. The runs have a frozen core, and on our test molecules r²SCAN's 2p shifts of Al, Si, P and S were on average 6 to 7% larger than all-electron PySCF's, by up to 0.6 eV, and some metals' were off by as large a share or more. A small shift whose initial- and final-state parts nearly cancel can be off by a larger one. A member with unlike atoms of an element gives the sort that its note names. Unless the quantity names an element, that atom can be of another element from one member to the next, as the one that binds comes first. Outside metals each face has its own zero, its vacuum level, so a change of binding energy between faces includes that of their potentials, and spectra wouldn't show it as it stands. Members can differ in their site and coverage, and their own records have the known errors."], "members": [{"member": "MgCp2", "note": "2p3/2 of Mg in MgCp2, bonded to 3 C, and to 3 Co of the surface; counted from free MgCp2's Mg bonded to 10 C; its own record has a doubt; its sort is unchecked against measurements", "r²SCAN": -1.51, "RPBE": -1.68, "PBEsol": -1.47}, {"member": "RuCp2", "note": "3d5/2 of Ru in RuCp2, bonded to 6 C, and to 4 Co of the surface; counted from free RuCp2's Ru bonded to 10 C; its own record has a doubt; its sort is unchecked against measurements", "r²SCAN": -1.1, "RPBE": -1.22, "PBEsol": -0.95}], "agreement": {"margin": 0.1, "all methods": {"on_each_member's_sign": {"agree": 2, "disagree": 0}, "on_each_pair's_order": {"agree": 1, "disagree": 0}}, "RPBE against r²SCAN": {"on_each_member's_sign": {"agree": 2, "disagree": 0}, "on_each_pair's_order": {"agree": 1, "disagree": 0}, "mean_difference": -0.145, "mean_absolute_difference_as_percent_of_the_mean_size": 11.1, "mean_absolute_difference_in_changes_between_members_as_percent_of_their_mean_size": 12.2}, "PBEsol against r²SCAN": {"on_each_member's_sign": {"agree": 2, "disagree": 0}, "on_each_pair's_order": {"agree": 1, "disagree": 0}, "mean_difference": 0.095, "mean_absolute_difference_as_percent_of_the_mean_size": 7.3, "mean_absolute_difference_in_changes_between_members_as_percent_of_their_mean_size": 26.8}}}, {"quantity": "C 1s binding energy from the Fermi level, in eV", "methods_and_checks": ["Plane-wave PAW DFT in VASP 6.6.1, as the difference of total energies with and without a core hole, corrected on a surface for the hole's periodic images. Each functional takes the same structure, which r²SCAN+rVV10 in our DFT code relaxed, mostly from a learned potential's proposal. Each element's binding energies are tied to one measured line, so the functionals' agreement on their size shows little, and it's their changes between members that test them. The runs have a frozen core, and on our test molecules r²SCAN's 2p shifts of Al, Si, P and S were on average 6 to 7% larger than all-electron PySCF's, by up to 0.6 eV, and some metals' were off by as large a share or more. A small shift whose initial- and final-state parts nearly cancel can be off by a larger one. A member with unlike atoms of an element gives the sort that its note names. Unless the quantity names an element, that atom can be of another element from one member to the next, as the one that binds comes first. Outside metals each face has its own zero, its vacuum level, so a change of binding energy between faces includes that of their potentials, and spectra wouldn't show it as it stands. Members can differ in their site and coverage, and their own records have the known errors."], "members": [{"member": "MgCp2", "note": "1s of C in MgCp2, bonded to H and 2 C, and to 2 Co of the surface; its own record has a doubt; its sort is unchecked against measurements", "r²SCAN": 284.63, "RPBE": 284.64, "PBEsol": 284.72}, {"member": "CoCp2", "note": "1s of C in CoCp2, bonded to H and 2 C, and to 3 Co of the surface; its own record has a doubt; its sort is unchecked against measurements", "r²SCAN": 284.56, "RPBE": 284.57, "PBEsol": 284.67}, {"member": "RuCp2", "note": "1s of C in RuCp2, bonded to H and 2 C, and to Co of the surface; its own record has a doubt; its sort is unchecked against measurements", "r²SCAN": 283.84, "RPBE": 283.87, "PBEsol": 283.98}], "agreement": {"margin": 0.1, "all methods": {"on_each_member's_sign": {"agree": 3, "disagree": 0}, "on_each_pair's_order": {"agree": 2, "disagree": 0, "too_close_to_tell": 1}}, "RPBE against r²SCAN": {"on_each_member's_sign": {"agree": 3, "disagree": 0}, "on_each_pair's_order": {"agree": 2, "disagree": 0, "too_close_to_tell": 1}, "mean_difference": 0.0167, "mean_absolute_difference_as_percent_of_the_mean_size": 0.0, "mean_absolute_difference_in_changes_between_members_as_percent_of_their_mean_size": 2.5}, "PBEsol against r²SCAN": {"on_each_member's_sign": {"agree": 3, "disagree": 0}, "on_each_pair's_order": {"agree": 2, "disagree": 0, "too_close_to_tell": 1}, "mean_difference": 0.113, "mean_absolute_difference_as_percent_of_the_mean_size": 0.0, "mean_absolute_difference_in_changes_between_members_as_percent_of_their_mean_size": 6.3}}}, {"quantity": "shift from the substrate's own line, of a surface atom that the species has changed, in eV", "methods_and_checks": ["Plane-wave PAW DFT in VASP 6.6.1, as the difference of total energies with and without a core hole, corrected on a surface for the hole's periodic images. Each functional takes the same structure, which r²SCAN+rVV10 in our DFT code relaxed, mostly from a learned potential's proposal. Each element's binding energies are tied to one measured line, so the functionals' agreement on their size shows little, and it's their changes between members that test them. The runs have a frozen core, and on our test molecules r²SCAN's 2p shifts of Al, Si, P and S were on average 6 to 7% larger than all-electron PySCF's, by up to 0.6 eV, and some metals' were off by as large a share or more. A small shift whose initial- and final-state parts nearly cancel can be off by a larger one. A member with unlike atoms of an element gives the sort that its note names. Unless the quantity names an element, that atom can be of another element from one member to the next, as the one that binds comes first. Outside metals each face has its own zero, its vacuum level, so a change of binding energy between faces includes that of their potentials, and spectra wouldn't show it as it stands. Members can differ in their site and coverage, and their own records have the known errors."], "members": [{"member": "MgCp2", "note": "2p3/2 of surface Co bonded to H and 9 Co, and to C of the species; its own record has a doubt; its sort is unchecked against measurements", "r²SCAN": -0.12, "RPBE": -0.16, "PBEsol": -0.18}, {"member": "CoCp2", "note": "2p3/2 of surface Co bonded to H and 9 Co, and to C of the species; its own record has a doubt; its sort is unchecked against measurements", "r²SCAN": -0.08, "RPBE": -0.12, "PBEsol": -0.13}, {"member": "RuCp2", "note": "2p3/2 of surface Co bonded to 9 Co, and to 2 C of the species; its own record has a doubt; its sort is unchecked against measurements", "r²SCAN": -0.14, "RPBE": -0.14, "PBEsol": -0.15}], "agreement": {"margin": 0.1, "all methods": {"on_each_member's_sign": {"agree": 2, "disagree": 0, "too_close_to_tell": 1}, "on_each_pair's_order": {"agree": 0, "disagree": 0, "too_close_to_tell": 3}}, "RPBE against r²SCAN": {"on_each_member's_sign": {"agree": 2, "disagree": 0, "too_close_to_tell": 1}, "on_each_pair's_order": {"agree": 0, "disagree": 0, "too_close_to_tell": 3}, "mean_difference": -0.0267, "mean_absolute_difference_as_percent_of_the_mean_size": 23.5, "mean_absolute_difference_in_changes_between_members_as_percent_of_their_mean_size": null}, "PBEsol against r²SCAN": {"on_each_member's_sign": {"agree": 2, "disagree": 0, "too_close_to_tell": 1}, "on_each_pair's_order": {"agree": 0, "disagree": 0, "too_close_to_tell": 3}, "mean_difference": -0.04, "mean_absolute_difference_as_percent_of_the_mean_size": 35.3, "mean_absolute_difference_in_changes_between_members_as_percent_of_their_mean_size": null}}}]}